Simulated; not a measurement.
{"material": "amorphous Al₄₈Hf₂₆Mg₂₁Si₅ oxynitride with 43% N", "family": "amorphous high-κ oxides", "design": {"base": "Al", "second": "Hf", "second_percent": 26, "third": "Si", "third_percent": 5, "fourth": "Mg", "fourth_percent": 21, "nitrogen": 43}, "nominal_atomic_percent": {"Al": 21.09, "Hf": 11.42, "Mg": 9.23, "N": 24.1, "O": 31.95, "Si": 2.2}, "method": "One cell of this glass, which learned potentials quenched from the melt and DFT then relaxed. One cell's values scatter about the glass's. Springs kept the hot anions from pairing. So fast a quench leaves more disorder than a real glass has, and the composition may really crystallise or unmix. VASP then calculated the cells in r²SCAN+rVV10 at one k-point, without spin. A cell counts as relaxed if no force is over 0.15 eV/Å. A learned potential proposes how the ions follow a strain or a field, and directions in which it slides are pinned. That can leave one cell's modulus a fifth too high. The moduli are Voigt's averages, an upper bound. Neighbours are counted within 1.32 times the cation's usual distance to its three nearest anions, and their means are over the cations. The mean bond length averages each kind of bond's median. The formation energy is from the elements' crystals and molecules, whose runs had their own cutoff and k-meshes, with no correction. The electrons' responses are plain r²SCAN's. The spectrum is of independent electrons on a finer mesh, with the empty bands raised by HSE06's shift. Tauc's line is fitted where α is 30,000 to 200,000 per cm, and no gap is given where it ends well below the cells' lowest transitions. The index is at 633 nm, from ε∞ in a finite field, with that spectrum's dispersion.", "check_against_measurements": {"summary": "Against measurements on dense films and bulk glasses of oxides and oxynitrides, this method's mean error, and its root-mean-square error in a change, were: density 1% low and 5% (45 cases); Young's modulus 18% low and 21% (29 cases); index 1% high and 3% (34 cases); dielectric constant κ 3% low and 37% (76 cases); Tauc gap 13% low and 23% (31 cases, and 1 with no value). Over amorphous materials of all sorts, they were 1% high and 2% for 50 bond lengths, and 1% high and 13% for 53 coordination numbers. No formation energy or thermal conductivity was compared.", "properties": {"density": {"bar": "met", "least_change_taken_as_resolved": "12%"}, "Young's modulus": {"bar": "missed, with an error in a change of 21% (23% among films), against a bar of 11% and 64% for predicting no change", "least_change_taken_as_resolved": "26%"}, "refractive index": {"bar": "missed, with an error in a change of 4.1% among films, against a bar of 3.5% and 19% for predicting no change", "least_change_taken_as_resolved": "7%"}, "dielectric constant κ": {"bar": "missed, with an error in a change of 37% (45% among films), against a bar of 15% and 90% for predicting no change", "least_change_taken_as_resolved": "57%"}, "Tauc gap": {"bar": "missed, with an error in a change of 23%, against a bar of 9% and 39% for predicting no change", "least_change_taken_as_resolved": "26%"}, "mean bond length": {"bar": "missed, with an error in a change of 2.7% among films, against a bar of 2% and 22% for predicting no change", "least_change_taken_as_resolved": "4%"}, "mean coordination number": {"bar": "missed, with an error in a change of 13% (15% among films), against a bar of 10% and 69% for predicting no change", "least_change_taken_as_resolved": "17%"}}}, "atoms_in_the_cell": {"Al": 22, "Hf": 11, "Mg": 9, "N": 24, "O": 32, "Si": 2}, "density_g_per_cm3": 4.92, "youngs_modulus_gpa": 155.159, "mean_coordination": 4.568, "mean_bond_length_angstrom": 1.966, "formation_energy_ev_per_atom": -2.403, "static_dielectric_constant": 11.42, "refractive_index": 1.976, "tauc_gap_ev": 3.881, "bulk_modulus_gpa": 124.028, "shear_modulus_gpa": 60.069, "electronic_dielectric_constant": 3.763, "hse06_gap_between_levels_at_gamma_ev": 4.105, "failures": [], "structure_from_the_learned_potential": {"cubic_cell_side_angstrom": 10.754, "positions_angstrom": {"Al": [[6.656, 9.062, 3.941], [8.588, 5.697, 6.566], [4.276, 7.337, 3.569], [10.54, 3.466, 2.494], [0.628, 3.548, 6.762], [6.302, 3.962, 8.04], [3.633, 3.822, 6.455], [7.945, 2.909, 2.198], [4.183, 8.941, 8.7], [5.434, 5.361, 5.66], [9.19, 8.645, 2.794], [8.212, 2.014, 9.707], [9.752, 4.456, 0.357], [2.305, 0.269, 9.25], [9.929, 10.463, 8.75], [6.809, 1.264, 4.657], [1.842, 3.683, 4.012], [10.018, 8.216, 7.327], [0.671, 8.421, 1.614], [2.159, 0.499, 3.393], [5.351, 0.954, 2.514], [1.49, 8.086, 9.636]], "Hf": [[1.172, 8.82, 4.327], [2.645, 7.187, 6.48], [4.041, 10.311, 5.452], [5.74, 3.682, 0.139], [4.996, 4.023, 3.075], [9.046, 7.672, 10.137], [5.302, 1.128, 7.895], [7.532, 5.961, 3.08], [3.337, 5.382, 8.866], [0.939, 2.636, 9.805], [5.475, 6.697, 0.332]], "Mg": [[2.402, 2.789, 1.573], [0.884, 0.513, 6.741], [6.665, 6.928, 8.512], [10.202, 1.49, 4.33], [10.55, 6.163, 4.568], [6.595, 9.967, 10.436], [2.113, 5.558, 1.263], [0.167, 5.586, 8.507], [3.433, 9.334, 1.121]], "N": [[2.786, 9.36, 9.807], [10.541, 8.703, 9.119], [1.346, 2.113, 3.213], [6.097, 5.088, 1.591], [6.526, 2.567, 3.361], [5.584, 6.034, 4.016], [1.885, 6.746, 8.443], [7.566, 7.939, 2.826], [3.997, 5.658, 6.826], [0.611, 0.833, 8.787], [5.568, 0.82, 5.938], [9.794, 10.001, 6.894], [1.955, 10.494, 5.165], [8.876, 4.554, 1.974], [1.735, 9.645, 2.443], [1.643, 3.923, 8.393], [7.039, 7.891, 10.412], [8.665, 7.043, 7.831], [4.481, 2.554, 1.548], [2.572, 1.522, 10.626], [4.982, 10.715, 0.936], [6.035, 5.08, 9.434], [2.618, 7.367, 4.427], [0.74, 3.886, 0.871]], "O": [[1.446, 7.316, 0.537], [2.947, 4.473, 2.857], [3.685, 5.167, 0.078], [7.552, 9.173, 5.453], [0.426, 7.568, 6.041], [9.866, 5.89, 10.16], [10.653, 7.567, 3.084], [8.617, 5.954, 4.825], [3.783, 8.747, 6.943], [0.071, 2.099, 6.066], [10.163, 4.846, 6.817], [4.291, 7.581, 1.768], [9.759, 9.789, 4.131], [2.081, 3.785, 5.727], [3.931, 0.603, 3.588], [4.646, 7.28, 9.184], [4.954, 8.823, 4.319], [5.581, 10.033, 8.739], [4.7, 3.208, 7.683], [8.441, 0.957, 5.23], [0.337, 4.525, 3.816], [5.112, 1.955, 9.848], [7.167, 2.453, 8.328], [9.75, 8.785, 1.088], [9.412, 2.084, 2.677], [9.602, 3.111, 9.855], [3.341, 0.591, 7.752], [7.394, 2.518, 0.489], [6.876, 5.021, 6.709], [4.723, 3.776, 5.099], [6.626, 10.734, 3.356], [8.452, 0.259, 9.639]], "Si": [[4.21, 1.347, 0.315], [8.82, 10.147, 5.538]]}}, "structure_relaxed_by_dft": {"cubic_cell_side_angstrom": 10.749, "positions_angstrom": {"Al": [[6.647, 9.062, 3.943], [8.585, 5.702, 6.576], [4.27, 7.337, 3.578], [10.537, 3.459, 2.484], [0.632, 3.557, 6.765], [6.299, 3.959, 8.026], [3.628, 3.841, 6.453], [7.941, 2.899, 2.186], [4.176, 8.939, 8.698], [5.451, 5.361, 5.651], [9.185, 8.646, 2.772], [8.207, 2.011, 9.709], [9.751, 4.446, 0.35], [2.299, 0.271, 9.241], [9.928, 10.455, 8.743], [6.81, 1.275, 4.656], [1.832, 3.682, 4.01], [10.008, 8.213, 7.32], [0.669, 8.415, 1.597], [2.153, 0.499, 3.397], [5.345, 0.957, 2.518], [1.502, 8.071, 9.625]], "Hf": [[1.165, 8.814, 4.321], [2.641, 7.172, 6.477], [4.036, 10.315, 5.461], [5.715, 3.693, 0.125], [4.99, 4.015, 3.083], [9.042, 7.656, 10.088], [5.292, 1.131, 7.905], [7.537, 5.962, 3.081], [3.412, 5.383, 8.864], [0.942, 2.633, 9.796], [5.478, 6.705, 0.366]], "Mg": [[2.406, 2.792, 1.569], [0.873, 0.523, 6.737], [6.635, 6.939, 8.521], [10.208, 1.492, 4.323], [10.543, 6.159, 4.558], [6.595, 9.955, 10.441], [2.112, 5.541, 1.256], [0.218, 5.565, 8.519], [3.416, 9.332, 1.123]], "N": [[2.781, 9.363, 9.804], [10.555, 8.694, 9.094], [1.338, 2.115, 3.204], [6.099, 5.086, 1.593], [6.529, 2.568, 3.35], [5.592, 6.035, 4.007], [1.919, 6.729, 8.44], [7.551, 7.937, 2.81], [4.025, 5.673, 6.82], [0.606, 0.837, 8.781], [5.563, 0.832, 5.942], [9.794, 9.999, 6.885], [1.941, 10.495, 5.159], [8.874, 4.546, 1.967], [1.725, 9.645, 2.438], [1.649, 3.916, 8.384], [7.04, 7.876, 10.418], [8.635, 7.058, 7.839], [4.478, 2.545, 1.558], [2.57, 1.522, 10.622], [4.979, 10.699, 0.946], [6.006, 5.087, 9.408], [2.612, 7.345, 4.426], [0.744, 3.884, 0.86]], "O": [[1.455, 7.302, 0.534], [2.943, 4.46, 2.852], [3.697, 5.125, 0.087], [7.549, 9.165, 5.45], [0.423, 7.565, 6.036], [9.867, 5.877, 10.144], [10.642, 7.565, 3.072], [8.612, 5.959, 4.83], [3.775, 8.738, 6.944], [0.084, 2.114, 6.051], [10.155, 4.852, 6.836], [4.28, 7.582, 1.777], [9.754, 9.773, 4.126], [2.074, 3.841, 5.721], [3.927, 0.607, 3.602], [4.628, 7.283, 9.212], [4.951, 8.818, 4.333], [5.577, 10.028, 8.742], [4.672, 3.226, 7.701], [8.444, 0.961, 5.221], [0.33, 4.525, 3.801], [5.103, 1.943, 9.852], [7.146, 2.449, 8.342], [9.746, 8.774, 1.068], [9.41, 2.08, 2.674], [9.6, 3.101, 9.848], [3.337, 0.588, 7.738], [7.386, 2.524, 0.482], [6.891, 4.984, 6.688], [4.724, 3.778, 5.102], [6.616, 10.731, 3.365], [8.449, 0.257, 9.635]], "Si": [[4.206, 1.335, 0.328], [8.817, 10.145, 5.536]]}}, "run_times": ["melt and quench on the learned potential PET-MAD-S 1.6 (with VASP's single points, to correct its pressure), 6 runs (98 to 102 atoms): 8,183 to 12,867 s each on 4 vCPUs (AMD EPYC).", "r²SCAN+rVV10 relaxation in VASP, 6 runs (98 to 102 atoms): 226 to 535 s each on 16 vCPUs (AMD EPYC, Intel Xeon).", "r²SCAN response to a field in VASP, 4 runs (98 to 100 atoms): 552 to 1,668 s each on 16 vCPUs (AMD EPYC, Intel Xeon).", "r²SCAN+rVV10 force constants in VASP, 4 runs (98 to 100 atoms): 471 to 592 s each on 16 vCPUs (AMD EPYC).", "r²SCAN+rVV10 elastic constants in VASP, 6 runs (98 to 102 atoms): 553 to 1,174 s each on 16 vCPUs (AMD EPYC, Intel Xeon).", "HSE06 levels in VASP, 4 runs (98 to 100 atoms): 92 to 380 s each on 16 vCPUs (AMD EPYC).", "r²SCAN optical spectrum in VASP, 4 runs (98 to 100 atoms): 414 to 504 s each on 16 vCPUs (AMD EPYC, Intel Xeon)."]}